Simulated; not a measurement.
{"formula": "Cu3NiSe4", "space_group": "P-43m", "property": "altermagnetism and spin splitting", "method": {"name": "r²SCAN", "program": "dft", "known_error": "Its classing of a given order agreed with a second analysis for all 137 antiferromagnets in our tests, so it is as sure as the calculated order and structure."}, "notes": ["The remaining notes are on the crystal's structure and ground state.", "Without a U, r²SCAN can turn an insulating sulfide or selenide with moments into a metal, as r²SCAN did GaV₄S₈ in our tests, though most such metals had no gap in HSE06 either."], "caution": "The crystal's structure or ground state is in some doubt; see the notes after the results.", "structure": {"cell": {"a": 5.471}, "sites": [["Cu", "3c", 0, 0.5, 0.5], ["Ni", "1b", 0.5, 0.5, 0.5], ["Se", "4e", 0.2496, 0.2496, 0.2496]], "relaxed_in": "r²SCAN", "starting_structure": "a calculated one from the Alexandria database"}, "values": {"is_altermagnet": false, "largest_spin_moment_within_a_sphere_μB": 0.74}, "ground_state": {"method": "r²SCAN", "program": "dft", "energy_above_hull_meV_per_atom": 76, "magnetic_order": "antiferromagnetic"}, "notes_on_the_results": {"notes": ["In the calculated order, spins are opposed in 1/3 of the Ni–Ni pairs at 5.47 Å and in 2/3 at 7.74 Å. The real crystal's pattern can be another.", "It isn't an altermagnet, since a translation takes one spin's atoms to the other's, which makes the two spins' bands the same at every k-point. None of the orders that were searched is one.", "The remaining notes are on the crystal's structure and ground state.", "Another structure of this formula, one from OQMD in space group I-42m, lies 29 meV per atom below the crystal.", "Only some starts reach its moments, and DFT often gives such a metal moments that the real one lacks, so this one's may not be real.", "In its magnetic order, a distortion strains the crystal by up to 0.6%, which is averaged out in the structure that is given."]}}